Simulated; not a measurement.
{"formula": "BaLaMnO4", "space_group": "I4mm", "property": "magnetic moments under pressure", "method": {"name": "r²SCAN+U (U = 1.7 eV on Mn), from cells of slightly less and more volume with the shape and atoms relaxed, at 0 K", "program": "dft", "known_error": "In our tests of r²SCAN on three strongly magnetic metals, the net moment's fall with pressure was within 12% of the measured one in two of them, but three times too small in YFe₂, and in 29 crystals whose d ln m/d ln V was 1 or more, another meta-GGA found no magnetic order in half, and typically differed by a factor of two in the rest."}, "notes": ["The remaining notes are on the crystal's structure and ground state.", "r²SCAN+U can choose the wrong magnetic order, or give one to a crystal that really has none."], "caution": "The crystal's structure or ground state is in some doubt; see the notes after the results.", "structure": {"cell": {"a": 3.896, "c": 13.317}, "sites": [["Ba", "2a", 0, 0, 0], ["La", "2a", 0, 0, 0.2868], ["Mn", "2a", 0, 0, 0.65], ["O", "2a", 0, 0, 0.4621], ["O", "2a", 0, 0, 0.8063], ["O", "4b", 0, 0.5, 0.1556]], "relaxed_in": "r²SCAN+U (U = 1.7 eV on Mn)", "starting_structure": "a calculated one from the Alexandria database"}, "values": {"log_moment_slope_with_log_volume": 0.14, "hydrostatic_bulk_modulus_GPa": 115}, "ground_state": {"method": "r²SCAN+U", "program": "dft", "energy_above_hull_meV_per_atom": 36, "magnetic_order": "ferromagnetic", "kind_of_order_is_decided_in_this_method": false}, "notes_on_the_results": {"notes": ["With 2% less and more volume (steps of 0.02 in ln V), and the shape and atoms relaxed, in the same magnetic order, the pressure changes by +2.51 and −2.10 GPa, which is a bulk modulus of 115 GPa. Each 1% of volume changes a by 0.20% and c by 0.60%.", "The integral of the spin density's size, which is 0.61 μB per atom, changes by −0.27% when squeezed and by +0.29% when stretched, so d ln m/d ln V is 0.14. The net moment doesn't change.", "The remaining notes are on the crystal's structure and ground state.", "The crystal lies 36 meV per atom above another structure of this formula, one built by analogy with a form of BaLaGaO₄, in space group Pnma.", "The magnetic order is undecided, since the lowest states are too close to rank with confidence.", "The Mn ions lie on a symmetry axis and, by a rough count from the net moment, may have their d level partly filled, and no run started from a Jahn–Teller distortion that alternates from ion to ion. So r²SCAN+U could have missed a gap that needs such a distortion, or an order of the orbitals or charges.", "The crystal comes out as a metal with its U, which suits insulators: a U favours moments, and an order of charges or orbitals that would open a gap can be missed."]}, "run_times": {"this_property": ["r²SCAN+U relaxation in a fixed cell, 5 runs (7 atoms, 972 k-points, spin-polarised): from 19 s (4 steps) to 46 s (6 steps) on 16 vCPUs (AMD EPYC), summing to 2.4 min."]}}